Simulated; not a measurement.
{"material": "amorphous Sm₀.₉Ti₀.₁O₁.₅₅ on Si", "family": "amorphous insulators on silicon, germanium and other cubic channels", "design": {"channel": "Si", "host": "Sm", "guest": "Ti", "share": 0.1, "nitrogen": 0}, "what": "band alignment of amorphous Sm₀.₉Ti₀.₁O₁.₅₅ and Si(001), as the mean of 10 stacks", "method": "A stack is periodic, with two abrupt interfaces on Si(001), and has no native oxide, interlayer, hydrogen or fixed charge. The insulator has just enough extra anions to take the electrons of the faces' cut bonds. The insulator was melted and quenched between the faces by the learned potential PET-MAD, with every mass set to 25 u, under restraints that keep the channel whole, its back bonds free of anions, the anions apart and the film unpolarised. Then r²SCAN relaxed it for up to about eight steps at one k-point, with the channel's inner planes held, and lined up the two sides by the potentials at their atoms. The insulator's edges are medians over 6 cells of the glass alone, which PET-MAD quenched and r²SCAN relaxed. They are from PBE0 with 1/ε∞ of exact exchange, in one snapshot of PET-MAD's zero-point and 300 K vibrations. The channel's edges are HSE06's at r²SCAN's lattice, with the valence edge raised as spin–orbit coupling raises r²SCAN's. The code is our DFT code, but for the channel's lattice and spin–orbit shift and the glass's ε∞, which are VASP's. The optical permittivity is from r²SCAN in VASP.", "check_against_measurements": {"summary": "This method failed its check, against internal photoemission from one group on 12 channels and photoemission from seven groups on silicon. Between channels, a change in the insulator's conduction edge over the channel's valence edge was 0.68 eV off (root mean square), where 0.5 was allowed and predicting no change gives 0.70. A change of insulator was 0.69 eV off for electrons, against 0.64, and 0.87 for holes, against 0.92. Without silica, both were about twice as far off as predicting no change. Against internal photoemission, the conduction edges of insulators other than silica lay 0.5 eV too low on silicon, on average, and 0.5 eV too high on germanium. Barriers for holes were 0.7 eV too high on average, and Al₂O₃'s and HfO₂'s on silicon 0.9 to 2.3 eV too high. Nine of the alloy channels weren't compared, SiGe among them. The channel's gap, which the barrier for electrons subtracts, is unchecked, as are the density, the permittivity and the bonds.", "properties": {}}, "known_limit": "Where our DFT code holds a lanthanide's 4f shell in the core, it uses pslibrary's PAW files with an added f projector. That projector was set by agreement with VASP, so a repeat in VASP isn't wholly independent.", "caveats": ["The potential feels no long-range field, and it sets where the ions near the interface end up, and so the interface's dipole. Melting eight pairs again in r²SCAN moved their mean barriers by up to 0.7 eV, and the standard errors leave that out.", "A stack has a gap if r²SCAN gives it over 0.3 eV at its one k-point. The others are averaged in, and the mean is unsound if they are the majority.", "The learned potential treated Sm as Y. DFT has Sm with its 4f shell in the core, so the edges leave out any 4f levels.", "By our own rule, a cell is partly crystallised if its cations' strongest Bragg peak is over half a perfect crystal's. Glassy ones have 0.15 to 0.4 of it, and some lie between.", "The hybrid's gaps of these glasses can miss those of real films by about 2 eV either way. Silica's is 9.9 eV against a measured 8.9 (Afanas'ev and Stesmans, 2000)."], "percent_of_stacks_with_a_gap": 100.0, "channel_gap_ev": 1.117, "values": {"electron_barrier_ev": 1.658, "hole_barrier_ev": 2.634, "insulator_gap_ev": 5.41, "density_g_cm3": 6.681, "optical_permittivity": 3.994}, "standard_errors_of_sampling": {"electron_barrier_ev": 0.087, "hole_barrier_ev": 0.074, "insulator_gap_ev": 0.064, "density_g_cm3": 0.055, "optical_permittivity": 0.045}, "standard_deviation_between_stacks_ev": 0.206, "with_the_glass_edges_from": {"r2scan": {"electron_barrier_ev": 1.082, "hole_barrier_ev": 1.688}, "hse06": {"electron_barrier_ev": 1.39, "hole_barrier_ev": 2.339}, "dielectric_dependent_pbe0_at_rest": {"electron_barrier_ev": 1.744, "hole_barrier_ev": 2.725}}, "partly_crystallised_but_counted_with_the_rest": {"stacks": "1 of 10", "cells_of_the_glass": "2 of 6"}, "definitions": "The barrier for holes is the channel's valence edge less the insulator's, and that for electrons is the insulator's conduction edge less the channel's. By our own rule, the glass's valence edge passes over one filled level for every 20 anions, which in oxides usually puts it 0.2 to 0.7 eV under the highest, and with nitrogen can put it further. Its conduction edge passes over up to as many empty levels that are spread over fewer than ten atoms.", "run_times": ["r²SCAN and HSE06 on the channel's crystal in our DFT code (8 atoms): 26 s on 16 vCPUs (Intel Xeon).", "melt, quench and vibrations of the glass with PET-MAD, 6 runs (97 atoms): 1,879 to 2,250 s each on 4 vCPUs (AMD EPYC).", "r²SCAN relaxation of the glass in our DFT code, 6 runs (97 atoms): 173 to 703 s each on 16 vCPUs (AMD EPYC, Intel Xeon).", "levels of the glass in our DFT code, once with HSE06 and twice with dielectric-dependent PBE0, 6 runs (97 atoms): 333 to 604 s each on 16 vCPUs (AMD EPYC, Intel Xeon).", "melt and quench of the insulator on the channel with PET-MAD, 10 runs (206 atoms): 610 to 1,361 s each on 16 vCPUs (AMD EPYC, Intel Xeon).", "r²SCAN relaxation of the stack in our DFT code, 10 runs (206 atoms): 108 to 356 s each on 16 vCPUs (AMD EPYC, Intel Xeon)."]}